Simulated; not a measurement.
{"formula": "NaSbF6", "space_group": "Fm-3m", "property": "phonon spectrum", "method": {"name": "harmonic phonons by finite displacements in r²SCAN", "program": "Our DFT code for the forces and phonopy 4.13 for the interpolation, with our own scripts for the force constants and sums", "known_error": "In our tests of r²SCAN, 11 of 136 crystals with a measured structure had an imaginary mode, and in 7 crystals whose lowest mode was at 20i to 73i cm⁻¹, VASP's lay within 9 cm⁻¹ of it."}, "notes": ["The force constants are from frozen waves at 8 distinct wavevectors, on a superlattice that is at least 23 Å across.", "The LO–TO splitting is from Born charges and ε∞ found by perturbation theory in our DFT code with r²SCAN.", "The optical frequencies at Γ are without the shift of the longitudinal modes.", "The zone's boundary is listed only where a wave doubles the cell.", "The dispersion's lines are in the reciprocal axes of the conventional cell, and run from Γ up to the wave that doubles the primitive cell. A point with * is interpolated, which is least sure for the lowest branches, and can make a real mode imaginary. At ζ = 0 the longitudinal modes have their shift for that direction.", "A negative frequency is an imaginary one.", "The values leave out spin–orbit coupling.", "The remaining notes are on the crystal's structure and ground state.", "A real form can lie above another if it is made at high pressure or temperature. DFT can also misrank two forms, as r²SCAN puts rutile above anatase, and hcp Co above bcc.", "The gap of a halide in r²SCAN is typically 25 to 35% too narrow, by our tests."], "caution": "Some of these results are doubtful; see the notes after them.", "structure": {"cell": {"a": 8.315}, "sites": [["Na", "4a", 0, 0, 0], ["Sb", "4b", 0.5, 0.5, 0.5], ["F", "24e", 0.2726, 0, 0]], "relaxed_in": "r²SCAN", "starting_structure": "a calculated one from the Materials Project"}, "values": {"has_imaginary_modes": true, "most_imaginary_frequency_cm-1": -31, "most_imaginary_at": "Γ", "highest_frequency_cm-1": 698, "optical_frequencies_at_gamma_cm-1": [-31, -31, -31, 163, 163, 163, 189, 189, 189, 266, 266, 266, 275, 275, 275, 569, 569, 654, 654, 654, 654], "highest_longitudinal_frequency_at_gamma_cm-1": 698, "frequencies_at_zone_boundary_cm-1": {"X": [-31, 30, 30, 49, 55, 55, 166, 167, 167, 186, 187, 187, 255, 255, 269, 285, 285, 308, 568, 608, 652, 657, 657, 665], "L": [26, 35, 35, 60, 60, 76, 159, 169, 169, 193, 193, 211, 260, 260, 267, 267, 271, 293, 578, 578, 648, 648, 655, 697]}, "dispersion_cm-1": {"(ζ, 0, 0)": {"ζ = 0": [-31, -31, -31, 0, 0, 0, 163, 163, 163, 189, 189, 228, 266, 266, 266, 275, 275, 293, 569, 569, 654, 654, 654, 698], "ζ = 1/6*": [-31, -27, -27, 7, 7, 31, 163, 163, 163, 189, 189, 225, 264, 264, 266, 276, 276, 293, 569, 571, 654, 654, 654, 696], "ζ = 1/4*": [-31, -20, -20, 11, 11, 44, 163, 164, 164, 189, 189, 221, 263, 263, 266, 277, 277, 293, 569, 573, 654, 654, 654, 695], "ζ = 1/2": [-31, 21, 21, 32, 32, 70, 164, 165, 165, 188, 188, 203, 259, 259, 267, 281, 281, 296, 569, 585, 654, 655, 655, 685], "ζ = 3/4*": [-31, 28, 28, 50, 50, 64, 165, 167, 167, 187, 187, 190, 256, 256, 268, 283, 283, 304, 568, 599, 653, 657, 657, 673], "ζ = 1": [-31, 30, 30, 49, 55, 55, 166, 167, 167, 186, 187, 187, 255, 255, 269, 285, 285, 308, 568, 608, 652, 657, 657, 665]}, "(ζ, ζ, 0)": {"ζ = 0": [-31, -31, -31, 0, 0, 0, 163, 163, 163, 189, 189, 228, 266, 266, 266, 275, 275, 293, 569, 569, 654, 654, 654, 698], "ζ = 1/4*": [-23, -17, 4, 15, 41, 48, 162, 164, 166, 189, 191, 220, 263, 264, 265, 270, 280, 293, 571, 573, 651, 655, 655, 696], "ζ = 1/2": [28, 32, 32, 36, 60, 72, 162, 166, 169, 187, 193, 207, 259, 260, 262, 267, 291, 291, 578, 579, 648, 654, 658, 688], "ζ = 3/4*": [4, 44, 48, 48, 51, 56, 165, 166, 169, 186, 189, 195, 256, 256, 263, 278, 288, 303, 573, 594, 653, 653, 662, 672], "ζ = 1": [-31, 30, 30, 49, 55, 55, 166, 167, 167, 186, 187, 187, 255, 255, 269, 285, 285, 308, 568, 608, 652, 657, 657, 665]}, "(ζ, ζ, ζ)": {"ζ = 0": [-31, -31, -31, 0, 0, 0, 163, 163, 163, 189, 189, 228, 266, 266, 266, 275, 275, 293, 569, 569, 654, 654, 654, 698], "ζ = 1/8*": [-27, -26, -26, 23, 23, 28, 162, 164, 164, 189, 189, 225, 264, 264, 267, 274, 274, 293, 570, 570, 653, 653, 655, 698], "ζ = 1/4": [-14, 11, 11, 42, 42, 52, 161, 166, 166, 191, 191, 220, 262, 262, 268, 272, 272, 293, 573, 573, 651, 651, 655, 697], "ζ = 3/8*": [20, 30, 30, 55, 55, 69, 159, 168, 168, 192, 192, 214, 260, 260, 268, 268, 270, 293, 576, 576, 649, 649, 655, 697], "ζ = 1/2": [26, 35, 35, 60, 60, 76, 159, 169, 169, 193, 193, 211, 260, 260, 267, 267, 271, 293, 578, 578, 648, 648, 655, 697]}}, "density_of_states": {"bin_width_cm-1": 40, "percent_of_modes": [10, 13, 0, 0, 22, 3, 17, 8, 0, 0, 0, 0, 0, 0, 8, 0, 14, 3], "percent_imaginary": 2.3}, "mean_frequency_cm-1": null, "zero_point_energy_meV_per_atom": null, "vibrational_entropy_J_per_K_mol_atoms": null, "isochoric_heat_capacity_J_per_K_mol_atoms": null}, "ground_state": {"method": "r²SCAN", "program": "our DFT code", "energy_above_hull_meV_per_atom": 7, "magnetic_order": "none"}, "notes_on_the_results": {"notes": ["There are imaginary modes at 4 of the 8 wavevectors that were calculated. The lowest calculated mode is 31i cm⁻¹ at Γ. It has 100% of its kinetic energy on F. F moves furthest. So the crystal would distort at 0 K, unless zero-point motion prevents it. Heat can make such a structure stable, which harmonic phonons can't show.", "The sums over the modes don't count as values, since they need every mode to be real. With every imaginary mode, which is 2.3% of all, taken as a real one of the same size, the sums over the zone give a mean frequency of 282 cm⁻¹, a zero-point energy of 52.4 meV per atom, and at 298 K an entropy of 30.5 and a heat capacity of 20.5 J/(K·mol of atoms). The lowest gap in the spectrum runs from 76 to 159 cm⁻¹.", "The remaining notes are on the crystal's structure and ground state.", "The crystal lies 7 meV per atom above another structure of this formula, one built by analogy with a form of NaBiF₆, in space group R-3."]}, "run_times": {"this_property": ["Our DFT code, r²SCAN single point, 12 runs: from 5 s (8 atoms, 4×4×4 k-mesh) to 18 s (16 atoms, 32 k-points) on 4 vCPUs (AMD EPYC), summing to 2.7 min.", "Our DFT code, r²SCAN single point, 20 runs (32 atoms, 16 k-points): 9 to 15 s each on 16 vCPUs (AMD EPYC), summing to 3.9 min.", "Our DFT code, r²SCAN DFPT permittivity and Born charges with their ground state (8 atoms, 4×4×4 k-mesh, further k-points of its own for the field's response): 9 s on 4 vCPUs (AMD EPYC).", "phonopy, phonon spectrum and thermal properties from given force constants (8 atoms): 3 s on 4 vCPUs (AMD EPYC).", "phonopy, phonon density of states from given force constants (8 atoms): 3 s on 4 vCPUs (AMD EPYC).", "phonopy, phonon dispersion from given force constants (8 atoms): 2 s on 4 vCPUs (AMD EPYC).", "Together these used 74 vCPU-minutes."]}}